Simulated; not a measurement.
{"formula": "La3Rh9Sn3Si2", "space_group": "P-62m", "property": "electric field gradients and quadrupole couplings", "method": {"name": "r²SCAN", "program": "dft", "known_error": "In our tests on 74 crystals, 83 quadrupole couplings of various elements lay typically 10% from the measured ones, and within 25% four times in five, though small ones can be far off."}, "notes": ["The gradients are for atoms at rest. Vzz is the tensor's principal value of largest size. A coupling is the size of eQVzz/h, for the isotope's tabulated quadrupole moment Q (Stone, IAEA, INDC(NDS)-0833, 2021). A site's number counts its element's sites in the structure's order.", "Spin–orbit coupling is left out, which can move the gradients at and beside Sn. In our tests it moved some heavy elements' by next to nothing, and Bi's in Bi₂Se₃ by over half."], "caution": "Some of these results are doubtful; see the notes after them.", "values": {"sites": {"La": {"Vzz_1e21_V_per_m2": 18.8, "asymmetry": 0.24, "Vzz_axis": "along c", "isotope": "139La", "quadrupole_coupling_size_MHz": 93.5, "highest_NQR_line_MHz": 19.9}, "Rh1": {"Vzz_1e21_V_per_m2": -1.87, "asymmetry": 0.49}, "Rh2": {"Vzz_1e21_V_per_m2": -1.87, "asymmetry": 0.34}, "Sn": {"Vzz_1e21_V_per_m2": 6.52, "asymmetry": 0.15}, "Si": {"Vzz_1e21_V_per_m2": -1.68, "asymmetry": 0.0}}}, "structure": {"cell": {"a": 9.983, "c": 3.514}, "sites": [["La", "3f", 0.3954, 0, 0], ["Rh", "3g", 0.1581, 0, 0.5], ["Rh", "6k", 0.1868, 0.7022, 0.5], ["Sn", "3f", 0.7576, 0, 0], ["Si", "2c", "1/3", "2/3", 0]], "relaxed_in": "r²SCAN", "starting_structure": "a guess, made by putting other elements into another crystal's structure, and relaxing or resizing it with learned potentials"}, "ground_state": {"method": "r²SCAN", "program": "dft", "energy_above_hull_meV_per_atom": 20, "magnetic_order": "none"}, "notes_on_the_results": {"notes": ["At Rh1, Rh2, Sn and Si, a coarser mesh of k-points may change the gradient by up to a quarter, or by 0.04 × 10²¹ V/m² where it is small."]}, "run_times": {"this_property": ["r²SCAN single point with electric field gradients (17 atoms, 882 k-points): 29 s on 16 vCPUs (AMD EPYC).", "r²SCAN single point with electric field gradients (17 atoms, 350 k-points): 54 s on 4 vCPUs (AMD EPYC).", "Together these used 11 vCPU-minutes."]}}